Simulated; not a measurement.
{"formula": "C7H7KO6S", "space_group": "P-1", "property": "lattice thermal conductivity", "of": {"temperature_K": 600}, "method": {"name": "the phonons' Boltzmann equation with three-phonon, four-phonon and isotope scattering, and wave-like tunnelling between branches, on forces from r²SCAN+rVV10", "program": "The DFT code, phono3py 4.13 and FourPhonon 1.3, with our own scripts for the force constants", "known_error": "In our tests near 300 K, some in PBEsol, crystals that were too anharmonic for this method or had imaginary modes came out at 0.3 to 4 times the measured value."}, "notes": ["An element's sites are numbered in the order in which the structure lists them.", "Wavevectors q are in the reciprocal axes of the conventional cell.", "The remaining notes are on the crystal's structure and ground state.", "The gap in r²SCAN+rVV10 is typically 20 to 30% too narrow, by our tests."], "caution": "Some of these results are doubtful; see the notes after them.", "structure": {"cell": {"a": 5.941, "b": 6.537, "c": 12.358, "alpha": 92.8, "beta": 96.39, "gamma": 106.06}, "sites": [["K", "2i", 0.1013, 0.3149, 0.1086], ["H", "2i", 0.1899, 0.8581, 0.2483], ["H", "2i", 0.3358, 0.3584, 0.4679], ["H", "2i", 0.3585, 0.8747, 0.4417], ["H", "2i", 0.4066, 0.8323, 0.7132], ["H", "2i", 0.4204, 0.7381, 0.8746], ["H", "2i", 0.5081, 0.3822, 0.6636], ["H", "2i", 0.4781, 0.0114, 0.1302], ["C", "2i", 0.0208, 0.7539, 0.4981], ["C", "2i", 0.0755, 0.8082, 0.3103], ["C", "2i", 0.1172, 0.7603, 0.6147], ["C", "2i", 0.1683, 0.2651, 0.7183], ["C", "2i", 0.1696, 0.8167, 0.4186], ["C", "2i", 0.2232, 0.3157, 0.5312], ["C", "2i", 0.3187, 0.3271, 0.6397], ["O", "2i", 0.0072, 0.2959, 0.3137], ["O", "2i", 0.1511, 0.0988, 0.9062], ["O", "2i", 0.253, 0.4832, 0.907], ["O", "2i", 0.3508, 0.8314, 0.6331], ["O", "2i", 0.4639, 0.7056, 0.1406], ["O", "2i", 0.5247, 0.85, 0.8386], ["S", "2i", 0.2867, 0.2851, 0.8578]], "relaxed_in": "r²SCAN+rVV10", "starting_structure": "a measured one from the Crystallography Open Database"}, "values": {"conductivity_W_per_m_K": null}, "ground_state": {"method": "r²SCAN+rVV10", "program": "dft", "energy_above_hull_meV_per_atom": 145, "magnetic_order": "none"}, "notes_on_the_results": {"notes": ["The conductivity isn't settled, since the calculation gives its phonons a mean width of 39.2% of their frequencies, counting none as over 100%, which is too wide for the method, whose limit is 8%. That width may be the method's error, since the crystal has stiff bonds, with phonons up to 3633 cm⁻¹, and where such bonds swing, as in a molecular ion, this method can overstate four-phonon scattering. Without four-phonon scattering, whose calculated rates are unsure once they are so high, the mean width would be 7.4%. The fitted force constants give no imaginary phonon.", "The solution itself came to 2.23 W/(m K), as a mean over directions. That and the figures below may be far off, and count as no values. In our tests, crystals that were too anharmonic mostly came out at 0.4 to 0.9 times their measured conductivities, but CuI at 4 times. The force constants were fitted to the forces in 142 randomly displaced supercells, with Born charges found by perturbation theory with r²SCAN.", "By direction, the solution came to 2.74 W/(m K) along a, 1.35 along b and 2.37 along c, and its principal values are 1.25, 2.27 and 3.18. The lowest lies 13° from b.", "The heat capacity is 2.72 MJ/(m³ K). In displacements as large as classical thermal motion's, the cubic forces are 19% of the harmonic ones. The strongest bonds set that figure, which says little of a loosely held atom. Over all the modes, most of which carry little heat, the phonons' widths are on average 39.2% of their frequencies, and would be 7.4% without four-phonon scattering. Four-phonon collisions make 53% of the scattering of those that carry the heat.", "Half of the heat is carried by phonons below 36 cm⁻¹, and nine tenths below 119, in a spectrum that reaches 3633 and whose widest gap runs from 1719 to 2935. Half is carried by free paths of over 1.1 nm, in modes that hold 0.61% of the heat capacity. Half is carried by phonons that are faster than 2.0 km/s, and half by those that live longer than 0.49 ps. These medians follow whichever modes still carry the heat, so more scattering can raise them. Those figures are of the mean over directions. In the worst one, half of the heat is carried by modes that hold 0.47% of the heat capacity, and the carriers' velocities have a median component that way of 1.5 km/s, and their lifetimes a median of 0.38 ps. In the best, those are 0.17%, 1.5 km/s and 1.1 ps.", "By frequency, in steps of 25 cm⁻¹ from zero, the shares of the heat are 32, 36, 15, 5, 2, 2, 1, 0, 1 and 0%, with 5% above 250. By branch, counted from the lowest at each wavevector, the first 6 carry 41, 19, 7, 7, 7 and 2%, and the other 126 together 19%.", "These are the 8 modes with the largest shares of the heat on this mesh of 105 wavevectors, each with its number of equivalent wavevectors, its frequency, speed and lifetime, and their joint share: branch 1 at q = (0, 1/5, 0), ×2, 13 cm⁻¹, 2.1 km/s, 5.3 ps, 10.7%; branch 1 at q = (1/7, −1/5, 0), ×2, 11 cm⁻¹, 2.4 km/s, 2.9 ps, 6.9%; branch 2 at q = (1/7, 0, 0), ×2, 18 cm⁻¹, 2.4 km/s, 1.7 ps, 3.5%; branch 1 at q = (0, 0, 1/3), ×2, 8 cm⁻¹, 1.5 km/s, 2.4 ps, 2.4%; branch 2 at q = (0, 1/5, 0), ×2, 24 cm⁻¹, 2.1 km/s, 1.0 ps, 2.1%; branch 1 at q = (1/7, 0, −1/3), ×2, 21 cm⁻¹, 2.2 km/s, 1.1 ps, 2.1%; branch 2 at q = (1/7, 0, −1/3), ×2, 28 cm⁻¹, 2.1 km/s, 1.2 ps, 1.9%; branch 1 at q = (0, 1/5, −1/3), ×2, 28 cm⁻¹, 1.9 km/s, 1.2 ps, 1.7%. The modes nearest Γ also stand for the longer waves that the mesh misses, so their shares, and those of the lowest frequencies, depend on the mesh. The four-phonon rates are sampled at random, so the lifetime and share of a mode that is scattered mostly that way can be far off.", "It would be 7% higher without four-phonon scattering, the same with one isotope of each element, and the same by relaxation times, which treat every collision as resisting the flow. Tunnelling between modes gives 97% of it, or 2.2 W/(m K), which is left out of the shares of the heat above. In grains of 100 nm, whose walls scatter every phonon, it is 2.23 W/(m K), or 100% as much. That includes 2.2 W/(m K) of tunnelling, which was calculated again with the walls' scattering added to the modes' widths. Of the heat in those grains, tunnelling aside, half is carried below 36 cm⁻¹ and nine tenths below 126, and the lowest three branches carry 65%. With tunnelling, the conductivity within such a grain is 2.73 W/(m K) along a, 1.35 along b and 2.37 along c. Tunnelling isn't calculated again for the mean values without four-phonon scattering and with one isotope of each element, but is held at 2.2 W/(m K).", "By the fitted force constants, the lowest optical mode at Γ is 38 cm⁻¹, with 45% of its kinetic energy on O (11% on O6), 20% on C, 18% on S and 14% on K; and the lowest mode of the waves that double the cell, at q = (0, 0, 1/2), is 13 cm⁻¹, with 42% of its kinetic energy on C, 35% on O and 11% on S. Under 40 cm⁻¹ the fit can be off by tens of cm⁻¹, and can hide a weak instability. A mode can be low because its atoms are heavy, so these shares needn't show which atom is held most loosely.", "At 600 K its phonons are strongly damped. Heat then also shifts their frequencies, which is left out, and can change the value by a third or more. The widths and the four-phonon share may be too high, and the conductivity too low, since the crystal has stiff bonds, with phonons up to 3633 cm⁻¹, and where such bonds swing, as in a molecular ion, this method can overstate four-phonon scattering. Hydrogen's zero-point motion is large, and its effect on the force constants is left out. In our test, r²SCAN gave LiH 1.5 times its measured conductivity, and NaH 3 times a pressed pellet's.", "In its harmonic spectrum, by frozen waves, a mode at Γ or on the zone's boundary is too soft, beside the calculation's noise, to be sure of its frequency or that it's real.", "The remaining notes are on the crystal's structure and ground state.", "Its volume ends 6% smaller than in the measured structure from which it began."]}, "run_times": {"this_property": ["Drawing of randomly displaced supercells: 14 s on 4 vCPUs (AMD EPYC).", "r²SCAN+rVV10 single point, 146 runs: from 5 s (132 atoms, 2 k-points) to 42 s (220 atoms, 6 k-points) on 16 vCPUs, summing to 35 min.", "r²SCAN DFPT permittivity and Born charges with their ground state (44 atoms, 24 k-points, further k-points of its own for the field's response): 17 s on 16 vCPUs (AMD EPYC).", "phono3py and FourPhonon, phonon Boltzmann transport with three-phonon scattering and randomly sampled four-phonon processes, after a fit of force constants to given forces (44 atoms, 105 three-phonon q-points): 76 min on 16 vCPUs (Intel Xeon).", "Together these used 30 vCPU-hours."]}}